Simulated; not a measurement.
{"formula": "KInCl3", "space_group": "P-3", "property": "band gap", "method": {"name": "HSE06, without phonons or spin–orbit coupling, but for the values that name the coupling", "program": "dft", "known_error": "In our tests on 31 oxides and halides of Zn, Cd, Ga, In, Ge, Sn or Sb, HSE06's gap was nearly always narrower than the measured one, by 0.55 eV on average."}, "notes": ["HSE06's band edges were sought on its k-mesh, at points where the ground state's bands lie at or near their edges, and where its own levels pointed to a narrower gap. So a place that symmetry doesn't fix is usually taken from those bands, and is only rough.", "Coordinates of k are in the reciprocal axes of the conventional cell."], "structure": {"cell": {"a": 7.993, "c": 10.461}, "sites": [["K", "2c", 0, 0, 0.2441], ["K", "2d", "1/3", "2/3", 0.3738], ["In", "2d", "1/3", "2/3", -0.0007], ["In", "2d", "1/3", "2/3", 0.7413], ["Cl", "6g", 0.0892, 0.3907, 0.1249], ["Cl", "6g", 0.0958, 0.3842, 0.6196]], "relaxed_in": "r²SCAN+rVV10", "starting_structure": "a calculated one from the Open Quantum Materials Database"}, "values": {"band_gap_eV": 3.95, "gap_type": "indirect", "valence_top_at": "Γ", "conduction_bottom_at": "A", "least_direct_gap_eV": 4.03, "least_direct_gap_at": "near k = (0, 0, 0.42)", "band_gap_with_spin_orbit_eV": 3.95}, "ground_state": {"method": "r²SCAN+rVV10", "program": "dft", "energy_above_hull_meV_per_atom": 0, "band_gap_eV": 3.34, "magnetic_order": "none"}, "notes_on_the_results": {"notes": ["Spin–orbit coupling doesn't change the gap in r²SCAN on this structure, and so is taken not to change HSE06's."]}, "run_times": {"this_property": ["HSE06 single point with band energies (20 atoms, 12 k-points, bands at 3 k-points): 46 s on 16 vCPUs (Intel Xeon).", "r²SCAN single point (20 atoms, 18 k-points): 22 s on 4 vCPUs (Intel Xeon).", "r²SCAN single point (20 atoms, 81 k-points): 14 s on 16 vCPUs (Intel Xeon).", "r²SCAN single point with band energies (20 atoms, 18 k-points, bands at 39 k-points): 19 s on 16 vCPUs (Intel Xeon).", "r²SCAN single point with band energies, 2 runs (20 atoms, 18 k-points): 28 s (bands at 9 k-points) and 29 s (bands at 8 k-points) on 4 vCPUs (Intel Xeon).", "r²SCAN+SOC single point with band energies (20 atoms, 18 k-points, with a search for the band edges over many further k-points): 25 s on 16 vCPUs (Intel Xeon).", "Together these used 33 vCPU-minutes.", "Of these, the runs added for a study of the band edges with spin–orbit coupling (methods run: r²SCAN, r²SCAN+SOC) used 21 vCPU-minutes.", "A calculation may also rest on runs that weren't added for it."]}}